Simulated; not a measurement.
{"material": "amorphous Sb₂₇Ge₈Se₅₇Te₈", "family": "infrared chalcogenide glasses", "design": {"base": "Se", "second": "Te", "second_percent": 8, "third": "Ge", "third_percent": 8, "fourth": "Sb", "fourth_percent": 27}, "nominal_atomic_percent": {"Ge": 8.0, "Sb": 27.0, "Se": 57.0, "Te": 8.0}, "method": "A learned potential (a NEP) cooled 6 melts of about 100 atoms (starting temperature 1200 K) at 0.7 K/ps, under 0.3 GPa, and another, PET-MAD, annealed them. r²SCAN+rVV10 then relaxed each glass's atoms and volume at 0 K. The melts were cooled under a load, which was chosen to bring six trial glasses near their measured densities. So fast a quench leaves more disorder than a real glass has, and the composition may really crystallise or unmix. VASP then calculated the cells in r²SCAN+rVV10 at one k-point, without spin. A learned potential proposes how the ions follow a strain or a field, and directions in which it slides are pinned. That can leave one cell's modulus a fifth too high. The moduli are Voigt's averages, an upper bound. Neighbours are counted within 0.4 Å of the sum of their covalent radii but not across four-membered rings, and their means are over the atoms. The mean bond length averages each kind of bond's median. The formation energy is from the elements' crystals and molecules, with no correction. The electrons' responses are plain r²SCAN's. The spectrum is of independent electrons on a finer mesh, with the empty bands raised by HSE06's shift. Tauc's line is fitted where α is 100,000 to 400,000 per cm. The index is at 1550 nm, from that spectrum alone. The index leaves out the defects' absorption, below the Tauc gap or under 0.25 eV in r²SCAN. A nearly gapless cell's index can be a fifth from the others'.", "check_against_measurements": {"summary": "Against measurements on chalcogenide films and glasses, this method's mean error, and its root-mean-square error in a change, were: density 3% low and 4% (32 cases, and 1 with no value); Young's modulus 14% low and 20% (32 cases); index 7% high and 11% (18 cases); dielectric constant κ 4% high and 24% (8 cases, and 2 with no value); Tauc gap 22% low and 29% (27 cases). Over amorphous materials of all sorts, they were 1% high and 2% for 50 bond lengths, and 1% high and 13% for 53 coordination numbers. Between like materials the Tauc gap did no better than predicting no change. There were too few cases to judge dielectric constant κ. No formation energy or thermal conductivity was compared.", "properties": {"density": {"bar": "met", "least_change_taken_as_resolved": "10%"}, "Young's modulus": {"bar": "missed, with an error in a change of 20%, against a bar of 13% and 44% for predicting no change", "least_change_taken_as_resolved": "22%"}, "refractive index": {"bar": "missed, with an error in a change of 11%, against a bar of 3.5% and 22% for predicting no change", "least_change_taken_as_resolved": "13%"}, "mean bond length": {"bar": "missed, with an error in a change of 2.7% among films, against a bar of 2% and 22% for predicting no change", "least_change_taken_as_resolved": "4%"}, "mean coordination number": {"bar": "missed, with an error in a change of 13% (15% among films), against a bar of 10% and 69% for predicting no change", "least_change_taken_as_resolved": "17%"}}, "failed": {"Tauc gap, between like materials": "an error in a change of 29%, against a bar of 9% and 24% for predicting no change"}}, "remarks": ["Tauc's line is fitted to the cells' mean r²SCAN spectrum of independent electrons, raised by that much, where α is 100,000 to 400,000 cm⁻¹."], "density_g_per_cm3": {"mean": 4.989, "standard_error": 0.025, "cells": 6}, "youngs_modulus_gpa": {"mean": 18.363, "standard_error": 0.455, "cells": 6}, "refractive_index": {"mean": 3.137, "standard_error": 0.015, "cells": 4}, "static_dielectric_constant": {"mean": 20.157, "standard_error": 0.519, "cells": 3}, "tauc_gap_ev": {"mean": 1.36, "standard_error": 0.041, "cells": 4}, "mean_coordination": {"mean": 2.503, "standard_error": 0.016, "cells": 6}, "mean_bond_length_angstrom": {"mean": 2.587, "standard_error": 0.0, "cells": 6}, "formation_energy_ev_per_atom": {"mean": -0.164, "standard_error": 0.003, "cells": 6}, "neighbours": {"Ge": {"Se": {"number": 3.875, "median_distance_angstrom": 2.375}, "Te": {"number": 0.125, "median_distance_angstrom": 2.627}}, "Sb": {"Se": {"number": 2.87, "median_distance_angstrom": 2.639}, "Te": {"number": 0.241, "median_distance_angstrom": 2.904}}, "Se": {"Ge": {"number": 0.544, "median_distance_angstrom": 2.375}, "Sb": {"number": 1.36, "median_distance_angstrom": 2.639}, "Se": {"number": 0.029, "median_distance_angstrom": 2.382}, "Te": {"number": 0.105, "median_distance_angstrom": 2.598}}, "Te": {"Ge": {"number": 0.125, "median_distance_angstrom": 2.627}, "Sb": {"number": 0.812, "median_distance_angstrom": 2.904}, "Se": {"number": 0.75, "median_distance_angstrom": 2.598}, "Te": {"number": 0.583, "median_distance_angstrom": 2.817}}}, "spectrum": {"note": "Near and below the gap it includes the defect states that so fast a quench leaves.", "photon_energy_ev": [0.4, 0.9, 1.4, 1.9, 2.4, 2.9, 3.4, 3.9, 4.4], "epsilon_2": [0.0, 0.0, 0.561, 3.383, 7.295, 10.693, 12.182, 11.942, 10.926]}, "notes_on_the_results": {"remarks": ["Cell 2 gave no response to a field. The electrons didn't reach self-consistency.", "HSE06's highest filled and lowest empty levels at Γ, which may be a defect's, lie 1.19, 1.47, 1.56, 1.33 eV apart in the cells. It puts the six levels on each side of the gap 0.42 eV further apart, on average, than r²SCAN does.", "The cells' own indices are 3.158, 3.142, 3.157, 3.093, and those cells' mean density is 4.985 g/cm³."]}, "run_times": ["melt and quench on a learned NEP in LAMMPS, and an anneal on PET-MAD-S 1.6, 6 runs (98 to 102 atoms): 702 to 766 s each on 4 vCPUs (Intel Xeon).", "r²SCAN+rVV10 relaxation in VASP, 6 runs (98 to 102 atoms): 757 to 1,343 s each on 16 vCPUs (AMD EPYC, Intel Xeon).", "r²SCAN response to a field in VASP, 3 runs (98 to 102 atoms): 1,241 to 2,827 s each on 16 vCPUs (AMD EPYC, Intel Xeon).", "r²SCAN+rVV10 force constants in VASP, 3 runs (98 to 102 atoms): 472 to 1,036 s each on 16 vCPUs (AMD EPYC).", "r²SCAN+rVV10 elastic constants in VASP, 6 runs (98 to 102 atoms): 633 to 1,860 s each on 16 vCPUs (AMD EPYC, Intel Xeon).", "HSE06 levels in VASP, 4 runs (98 to 102 atoms): 193 to 251 s each on 16 vCPUs (AMD EPYC, Intel Xeon).", "r²SCAN optical spectrum in VASP, 4 runs (98 to 102 atoms): 453 to 762 s each on 16 vCPUs (AMD EPYC, Intel Xeon).", "r²SCAN response to a field in VASP, with no result: 4,746 s on 16 vCPUs (Intel Xeon)."]}